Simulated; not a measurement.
{"formula": "Ta2Ir2AlSb", "space_group": "I-42d", "property": "spin–orbit splittings at the band edges", "method": {"name": "r²SCAN with spin–orbit coupling", "program": "dft", "known_error": "In our tests on 11 semiconductors with no atom heavier than tellurium, r²SCAN's split-off energies were typically 5% under the measured ones (in Carrier and Wei, arXiv:cond-mat/0403409), while its gaps are usually too narrow, and its spin splittings have had only one test against measurement (Sakano et al., arXiv:1205.3005)."}, "notes": ["The bands, and so the gap, were made self-consistent with spin–orbit coupling, with no atom moved.", "The remaining notes are on the crystal's structure and ground state.", "In an intermetallic compound, boride, carbide or silicide of a transition metal, the gap in r²SCAN can be too wide as well as too narrow."], "structure": {"cell": {"a": 6.105, "c": 12.215}, "sites": [["Ta", "8c", 0, 0, 0.245], ["Ir", "8d", 0.2427, 0.25, 0.125], ["Al", "4a", 0, 0, 0], ["Sb", "4b", 0, 0, 0.5]], "relaxed_in": "r²SCAN", "starting_structure": "a calculated one from the Open Quantum Materials Database"}, "values": {"r²SCAN_gap_without_the_coupling_eV": 0.81, "r²SCAN_gap_with_the_coupling_eV": 0.76, "valence_top_at": "Γ", "conduction_bottom_at": "Γ", "valence_spin_splitting_meV": 0, "valence_spin_splitting_coefficient_α_eV_Å": "under 0.05", "conduction_spin_splitting_meV": 0, "conduction_spin_splitting_coefficient_α_eV_Å": 0.05}, "ground_state": {"method": "r²SCAN", "program": "dft", "energy_above_hull_meV_per_atom": 0, "magnetic_order": "none"}, "notes_on_the_results": {"notes": ["Without the coupling, neither edge is a threefold level that lies clear of the other bands, so no split-off energy is given.", "Spins at the valence edge: the band's two branches lie within 1 meV of each other. Near Γ they have no splitting that is linear in k, or one with a coefficient under 0.05 eV Å. The fit gives about 0.018, which is too small to be resolved here.", "Spins at the conduction edge: the band's two branches lie within 1 meV of each other. Near Γ they part by 2αk, with a linear coefficient α of 0.05 eV Å across [0 0 1] and next to nothing along it. The spins turn the opposite way to k as k goes round the point, in Dresselhaus's pattern. Their component along any one axis makes up at most 50% of their squared length, with each direction of k weighted by its splitting squared. Rashba's pattern makes up 0% of the spins' squared length, with the same weights."]}, "run_times": {"this_property": ["r²SCAN+SOC single point with band energies (12 atoms, 75 k-points, with a search for the band edges over many further k-points): 36 s on 16 vCPUs (AMD EPYC)."]}}